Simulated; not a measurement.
{"formula": "CaFeSn2O6", "space_group": "P4_2/nmc", "property": "magnetic ground state among collinear orders", "method": {"name": "r²SCAN+U (U = 2.5 eV on Fe)", "program": "dft", "known_error": "On oxides and halides with a U in our tests, it told rightly whether a magnet has a net moment or is an antiferromagnet in 158 of 184, missed measured ordered moments by 0.3 μB on average, and gave an order to 10 of 11 that really have none. Its competing phases and elements may have used any of our builds. Put on one zero, their energies agreed within 0.13 meV per atom in nine of ten, but about one magnetic run in fifty ended in another state."}, "notes": ["The moments are spins alone, and a site's is that within a sphere whose radius is about 0.4 of its atom's shortest bond.", "A label such as Fe1 counts that element's sites, in the structure's order.", "The values with spin–orbit coupling rest on a further run, with no atom moved and the spins started along c. All the others leave it out.", "In our tests on oxides, the gap in r²SCAN with a U missed measured ones by 0.5 eV on average, and was about as often too wide as too narrow."], "caution": "Some of these results are doubtful; see the notes after them.", "values": {"magnetic_order": "ferromagnetic", "kind_of_order_is_decided_in_this_method": false, "net_moment_μB_per_formula_unit": 4.0, "magnetisation_T": 0.39, "site_moments_μB": {"Fe1": 3.44, "Fe2": 3.41, "O1": 0.04, "O3": 0.04}, "with_spin_orbit": {"sizes_of_spin_moments_μB": {"Fe": 3.42}, "net_spin_moment_μB_per_formula_unit": 4.0}, "without_it_on_the_same_k_points": {"sizes_of_spin_moments_μB": {"Fe": 3.43}, "net_spin_moment_μB_per_formula_unit": 4.0}, "list_of_orders": [{"order": "parallel spins", "energy_meV_per_magnetic_atom": 0}, {"order": "spins opposed in none of the Fe1–Fe2 pairs at 3.92 Å, half at 5.49 Å and half of the Fe1–Fe1 pairs at 6.75 Å", "energy_meV_per_magnetic_atom": 0.1}, {"order": "spins opposed in half of the Fe1–Fe2 pairs at 3.92 Å, none at 5.49 Å and half of the Fe1–Fe1 pairs at 6.75 Å", "energy_meV_per_magnetic_atom": 0.1}, {"order": "spins opposed in all of the Fe1–Fe2 pairs at 3.92 Å, none at 5.49 Å and all of the Fe1–Fe1 pairs at 6.75 Å", "energy_meV_per_magnetic_atom": 0.3}]}, "structure": {"origin_choice": 2, "cell": {"a": 7.767, "c": 7.843}, "sites": [["Ca", "4d", 0.25, 0.25, 0.2203], ["Fe", "2a", 0.75, 0.25, 0.75], ["Fe", "2b", 0.75, 0.25, 0.25], ["Sn", "8e", 0, 0, 0], ["O", "8f", 0.0635, 0.9365, 0.25], ["O", "8g", 0.25, 0.0679, 0.9602], ["O", "8g", 0.25, 0.5454, 0.5844]], "relaxed_in": "r²SCAN+U (U = 2.5 eV on Fe)", "starting_structure": "a calculated one from the Open Quantum Materials Database"}, "ground_state": {"method": "r²SCAN+U", "program": "dft", "energy_above_hull_meV_per_atom": 6}, "notes_on_the_results": {"notes": ["By their coarse meshes of k-points, the list's energies can be several meV off.", "The lowest orders that were compared lie within 1 meV per magnetic atom of each other, so in this method the crystal would order only below about 10 K, if at all, unless other pairs of spins couple more strongly.", "The lowest calculated mixture of competing phases rests on the fitted energy of Fe, with which that metal's compounds are usually off by 0.1 eV for each of its atoms, and seldom by over 0.3. Alloys and other metal-rich compounds of Fe are left out in r²SCAN+U, and one of them might lower the mixture.", "The magnetic order is undecided, since the lowest states are too close to rank with confidence. One of them has opposed spins and no net moment, and the values are for another.", "This is the lowest state found from 12 collinear starts. The list's distances and energies, per Fe, are from rougher runs with fewer k-points, on the structure relaxed from parallel spins. With the full k-points, and relaxed only where that promised a gain, the best other state lies 0.1 meV per Fe higher. The gap depends on the order: in r²SCAN+U and on the same k-points, another state, with opposed spins and no net moment, has a gap that is 0.09 eV wider. The list leaves out further states, from +0.3 up.", "The electrons with a U may settle in several states, and this is the lowest that a search found in this cell."]}}